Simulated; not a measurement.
{"formula": "Co2(OH)3Br", "space_group": "C2/m", "property": "electronic permittivity and Born charges", "method": {"name": "HSE06 perturbation theory, with the ions held, on the structure from r²SCAN+U (U = 2.3 eV on Co), in its magnetic order", "program": "dft", "known_error": "In our tests of HSE06 on 15 magnetic insulators, beside four in which it gave no value or didn't finish, the electronic permittivity was typically 6% from the measured one, and no crystal's mean error was much over 10%, except in two compounds of Eu, whose values were 20 and 51% too high, but no tested crystal was molecular or hydrogen-bonded."}, "notes": ["The indices and the reflectance, at normal incidence, hold well below the gap and above the vibrations, and the polarisability is by Clausius and Mossotti's relation. A single permittivity is a mean over directions, and the single index and the reflectance follow from the mean electronic permittivity. The principal indices are listed lowest first, and the birefringence is their spread.", "Tensors have x along a and y in the plane of a and b, and a Born tensor is that of the atom at its site's listed position, with a row for each direction of the field. An element's sites are numbered in the structure's order.", "The structure's stability wasn't tested in HSE06.", "The remaining notes are on the crystal's structure and ground state.", "In our tests on oxides, the gap in r²SCAN with a U missed measured ones by 0.5 eV on average, and was about as often too wide as too narrow.", "r²SCAN+U can choose the wrong magnetic order, or give one to a crystal that really has none.", "With a U, an order of the d orbitals can distort a crystal far more than it really does."], "caution": "The crystal's structure or ground state is in some doubt; see the notes after the results.", "values": {"electronic_permittivity": 3.25, "refractive_index": 1.8, "principal_refractive_indices": [1.789, 1.789, 1.83], "birefringence": 0.041, "reflectance_below_the_gap": 0.082, "electronic_polarisability_Å3_per_formula_unit": 10.6, "electronic_permittivity_tensor": [[3.33, 0, -0.05], [0, 3.2, 0], [-0.05, 0, 3.22]], "born_charges_e": [{"site": "Co1", "mean": 1.98, "tensor": [[2.26, 0, -0.34], [0, 1.75, 0], [-0.29, 0, 1.93]]}, {"site": "Co2", "mean": 2.15, "tensor": [[2.0, 0, 0.01], [0, 1.81, 0], [0.01, 0, 2.65]]}, {"site": "Co3", "mean": 2.15, "tensor": [[2.18, 0.33, 0.05], [0.35, 2.38, 0.23], [0.07, 0.23, 1.91]]}, {"site": "O1", "mean": -1.49, "tensor": [[-1.44, 0, 0.21], [0, -1.61, 0], [0.09, 0, -1.42]]}, {"site": "O2", "mean": -1.51, "tensor": [[-1.57, 0.07, -0.05], [-0.04, -1.42, -0.15], [-0.01, -0.19, -1.53]]}, {"site": "H1", "mean": 0.47, "tensor": [[0.33, 0, -0.25], [0, 0.26, 0], [-0.18, 0, 0.8]]}, {"site": "H2", "mean": 0.47, "tensor": [[0.63, 0.34, 0.06], [0.29, 0.51, 0.03], [0.03, 0.01, 0.26]]}, {"site": "Br", "mean": -1.12, "tensor": [[-1.33, 0, 0.13], [0, -0.99, 0], [0.13, 0, -1.04]]}]}, "structure": {"cell": {"a": 10.522, "b": 7.024, "c": 6.313, "beta": 117.56}, "sites": [["Co", "2a", 0, 0, 0], ["Co", "2c", 0, 0, 0.5], ["Co", "4e", 0.25, 0.25, 0], ["O", "4i", 0.2303, 0, 0.1526], ["O", "8j", 0.037, 0.1907, 0.7726], ["H", "4i", 0.2727, 0, 0.3249], ["H", "8j", 0.0279, 0.2978, 0.2709], ["Br", "4i", 0.2898, 0, 0.7078]], "relaxed_in": "r²SCAN+U (U = 2.3 eV on Co)", "starting_structure": "a calculated one from the Materials Cloud three-dimensional crystals database, as copied in the data set Massive Atomic Diversity"}, "ground_state": {"method": "r²SCAN+U", "program": "dft", "energy_above_hull_meV_per_atom": 0, "magnetic_order": "ferrimagnetic", "kind_of_order_is_decided_in_this_method": false}, "notes_on_the_results": {"notes": ["The remaining notes are on the crystal's structure and ground state.", "The crystal's structure is within 0.1 Å of space group R-3m.", "The crystal's relaxation began in space group R-3m with 18 atoms in the primitive cell, and didn't keep that symmetry.", "The magnetic order is undecided, since the lowest states are too close to rank with confidence.", "The gap depends on the order: in r²SCAN+U and on the same k-points, another state, with opposed spins and no net moment, has a gap that is 0.24 eV wider."]}, "run_times": {"this_property": ["HSE06 single point (18 atoms, 12 k-points, spin-polarised): 26 s on 16 vCPUs (AMD EPYC).", "HSE06 DFPT permittivity and Born charges with their ground state (18 atoms, 12 k-points, further k-points of its own for the field's response, spin-polarised): 4.2 min on 16 vCPUs (AMD EPYC).", "Together these used 75 vCPU-minutes."]}}